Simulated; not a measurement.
{"formula": "Pb5MnSb2O11", "space_group": "Cmcm", "property": "Mössbauer parameters", "of": {"nucleus": "121Sb"}, "method": {"name": "r²SCAN", "program": "dft", "known_error": "In our tests its isomer shifts missed 16 measured ones by 0.5 mm/s on average, and its quadrupole couplings missed 83 measured ones of various elements, three of them Sb's, by 10% in the median."}, "notes": ["The parameters are for atoms at rest. Velocities are for the γ ray of 37.13 keV. They are calculated without the U, on the structure and in the magnetic order that r²SCAN+U gave. The coupling is eQVzz, for the ground level's tabulated quadrupole moment Q of −543 mb (Stone, IAEA, INDC(NDS)-0833, 2021).", "The hyperfine field rests on the calculated magnetic order, leaves out its orbital and dipolar parts, and isn't given as a value. At Sb in Pd₂MnSb it was 15% too large (Phys. Rev. C 13, OSTI 7362589).", "The isomer shift is against InSb, from the density at the nucleus by a straight line that is fitted to the measured shifts of 16 sites. In our tests that line put InSb itself at +0.47 mm/s, and not at zero. How well it ranks similar crystals hasn't been tested.", "Spin–orbit coupling is left out, which can move the gradients at and beside Pb and Sb. In our tests it moved some heavy elements' by next to nothing, and Bi's in Bi₂Se₃ by over half.", "The gradients are those of the magnetic state, whose order, uneven filling of the orbitals or slight distortion can give a site a gradient or an asymmetry that the structure's symmetry forbids.", "The remaining notes are on the crystal's structure and ground state.", "In our tests on oxides of divalent Mn or Ni, the gap in r²SCAN with a U was mostly too narrow, by up to 1.8 eV.", "r²SCAN+U can choose the wrong magnetic order, or give one to a crystal that really has none."], "values": {"sites": {"Sb": {"isomer_shift_mm_per_s": 7.58, "quadrupole_coupling_mm_per_s": 1.23, "Vzz_1e21_V_per_m2": -2.82, "asymmetry": 0.5, "Vzz_axis": "towards a neighbouring O", "contact_hyperfine_field_T": null}}}, "structure": {"cell": {"a": 9.113, "b": 11.569, "c": 10.98}, "sites": [["Pb", "4c", 0, 0.0015, 0.25], ["Pb", "8f", 0, 0.221, 0.0242], ["Pb", "8g", 0.2261, 0.7178, 0.25], ["Mn", "4c", 0, 0.4182, 0.25], ["Sb", "8e", 0.3251, 0, 0], ["O", "4c", 0, 0.201, 0.25], ["O", "8f", 0, 0.4387, 0.6016], ["O", "16h", 0.1611, 0.3622, 0.1081], ["O", "16h", 0.1844, 0.0774, 0.1074]], "relaxed_in": "r²SCAN+U (U = 1.7 eV on Mn)", "starting_structure": "a measured one from the Crystallography Open Database"}, "ground_state": {"method": "r²SCAN+U", "program": "dft", "energy_above_hull_meV_per_atom": 0, "magnetic_order": "antiferromagnetic"}, "notes_on_the_results": {"notes": ["At Sb the calculation gives a contact hyperfine field of zero.", "By Löwdin's projections, Sb's valence shell holds 1.02 s and 1.81 p electrons, of which the p orbital along the axis of Vzz holds 0.61 electrons, and the two across it 0.60 each on average. These counts move charge from anions to cations, so they compare only between sites with like neighbours, and to about 0.03 electron. In our tests an imbalance of under 0.2 electron followed the gradient poorly. In a few test crystals an s electron was worth about −19 mm/s of shift, and a p electron +1."]}, "run_times": {"this_property": ["r²SCAN single point, 2 runs (38 atoms, spin-polarised): 22 s (3×3×3 k-mesh) and 56 s (72 k-points) on 16 vCPUs (AMD EPYC).", "r²SCAN single point with electric field gradients (38 atoms, 72 k-points, spin-polarised): 86 s on 16 vCPUs (AMD EPYC).", "r²SCAN single point (38 atoms, 72 k-points, spin-polarised): 2.0 min on 16 vCPUs (AMD EPYC).", "Together these used 75 vCPU-minutes."]}}